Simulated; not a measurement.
{"formula": "ZnSnAs2", "space_group": "I-42d", "property": "the elastic constants, and the bulk, shear and Young's moduli", "method": {"name": "small strains, starting from the crystal as relaxed in vdW-DF-cx", "program": "VASP 6.6.1", "run_in": "vdW-DF-cx", "as_run": ["VASP strained the relaxed crystal, in vdW-DF-cx."], "in_general": "The cell is strained slightly along each independent direction, its atoms are relaxed, and the elastic constants are read from the stresses, in the ground state's own method and magnetic order. The moduli are Hill's means for a dense polycrystal at 0 K. They say how a perfect crystal gives at first, and nothing of when it yields or breaks. Our DFT code, VASP or ABINIT gives the forces and stresses, and our own scripts fit the constants to them. Outside our DFT code they also relax the atoms, and they correct VASP's stress for its cutoff."}, "notes": ["VASP strained the relaxed crystal, in vdW-DF-cx."], "values": {"bulk_modulus_in_GPa": 59, "shear_modulus_in_GPa": 31, "Young's_modulus_in_GPa": 80}, "structure": {"cell": {"a": 5.853, "c": 11.766}, "sites": [["Zn", "4a", 0, 0, 0], ["Sn", "4b", 0, 0, 0.5], ["As", "8d", 0.2245, 0.25, 0.125]], "relaxed_in": "vdW-DF-cx", "starting_structure": "a measured one from the Crystallography Open Database"}, "notes_on_the_results": {"notes": ["Elastic constants in GPa (atoms relaxed under strains of about 2%, x along a and y in the plane of a and b): C₁₁ = 85.8, C₁₂ = 46.1, C₁₃ = 45.6, C₃₃ = 88.7, C₄₄ = 41.7, C₆₆ = 41.8.", "A polycrystal, by Hill's mean: bulk modulus 59.4 GPa, shear modulus 31.4 GPa, Young's modulus 80.1 GPa, Poisson's ratio 0.28."]}, "run_times": {"this_calculation": ["The learned potential PET-OMat, finite-difference Hessian to precondition DFT's relaxation, 4 runs (8 atoms): 12 s each on 4 vCPUs (AMD EPYC), summing to 48 s.", "VASP, vdW-DF-cx relaxation in a fixed cell for the elastic constants, 4 runs (8 atoms, 12×12×12 k-mesh, 3 steps): 21 to 52 min each on 16 vCPUs, summing to 2.4 h.", "Together these used 38 vCPU-hours."]}}